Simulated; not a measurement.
{"material": "amorphous SiO₂/largely crystalline HfO₂ with an oxide layer of 50% Ra and 50% Th", "family": "dipole layers between amorphous silica and largely crystalline hafnia", "design": {"dopant": "Ra", "codopant": "Th", "share": 50}, "added_cations_1e14_per_cm2": {"Ra": 3.63, "Th": 3.63}, "method": "Learned potentials made this structure. NEP89 quenched the two films, and PET-MAD relaxed them, and then, with every mass set to 25 u, melted the middle of the stack at 5000 K, held it at 3200 K for 4.5 ps, cooled it to 1400 K in 9 ps and then to 100 K, and relaxed it. r²SCAN at 500 eV (PAW, Γ point, dipole correction) then relaxed it for up to 12 steps, towards 0.12 eV/Å. Atoms tagged 0 stayed where the potentials put them, and those tagged 2 moved as one body. The undoped stacks' and crystalline oxides' values were calculated beforehand in the DFT code, with the same PAW files. A threshold shift is the vacuum step of a blank, which is the same stack with a layer of HfO₂, less this stack's.", "check_against_measurements": "This method missed its check: for six elements, differences between mean shifts were 0.32 V off, where 0.25 was allowed and predicting no change gives 0.44. That supports a large change's direction, and not its size. The other quantities are unchecked. No measured shift was compared for Ra. No measured shift was compared for Th.", "limits": "There is no silicon channel, gate metal or fixed charge, and the layer was put at the interface by hand. The potentials have no explicit long-range electrostatics. PET-MAD's energies favour large dipoles more than r²SCAN's do, so it probably exaggerates differences between layers. The slab's free faces can set its gap. The melt's height is fixed by an assumed volume for each oxide, which the added thickness mostly repeats.", "note": "This is one small glass. Its step scatters from glass to glass by 0.6 to 1.2 V, depending on the layer, so only the mean of many is a prediction. A state's shares are as the DFT code divides it among the atoms, and another division would give other shares.", "zero_of_the_shifts": "The blank only adds HfO₂ to HfO₂, which should shift nothing, yet its vacuum step lies 0.26 ± 0.05 V from that of the stack with no layer, for an unknown cause. So the zero of these shifts is unsure by about that much, and those from the blank were mostly more negative than the measured ones.", "threshold_shift_of_all_cells_V": {"mean": -0.759, "standard_error": 0.076, "cells": 128, "mean_from_the_stack_with_no_layer": -0.494}, "r2SCAN": {"vacuum_step_hafnia_less_silica_eV": -2.78, "slab_gap_eV": 3.14, "highest_filled_state_shares": {"Si": 0.04, "O": 0.92, "Hf": 0.0, "Th": 0.0, "Ra": 0.04}, "lowest_empty_state_shares": {"Si": 0.0, "O": 0.39, "Hf": 0.61, "Th": 0.0, "Ra": 0.0}, "threshold_shift_V": 0.985, "largest_force_left_eV_per_angstrom": 0.066, "dopants": {"Ra": {"effective_coordination_number": 5.76, "oxygen_bond_angstrom": 2.783, "share_of_its_oxygens_on_Si": 0.67, "share_of_its_oxygens_on_Hf": 0.33}, "Th": {"effective_coordination_number": 4.89, "oxygen_bond_angstrom": 2.293, "share_of_its_oxygens_on_Si": 0.58, "share_of_its_oxygens_on_Hf": 0.37}}, "Si_O_Si_bridges": 41, "oxygens_on_one_Si": 14, "O_O_bonds": 0}, "structure_from_the_learned_potentials": {"cell_angstrom": [10.5, 10.5, 29.0], "elements": "Si O O Si O O Si O O O O O O O O O O O Si Si O Si O O O O Si Si O O Si O O Si Si O Si O Si Si O O O O Si Si O O O O O O O Si Si O O O Si Si Si O O Si O O O Si O O O Si O O O O Hf O O O O Hf O O O O Hf O O O O O O Hf O Hf O O Hf O O O O Hf Hf Hf Hf Hf O Hf Hf Hf Hf O Hf Hf Hf O Hf O O O O Hf O Hf O O O O O O O O O O Hf O O Hf O Hf O O Th Th O O Ra O O O O O Ra O O Ra O O Th Th O Ra", "tags": "00100110100011011001000010011011101100100111100001101101110010010111010111121121111211222212122221221222112121112122112211122111221212221122211211111111111111111111", "positions_angstrom": [[9.808, 4.388, 5.823], [6.827, 3.411, 7.617], [1.922, 6.885, 10.801], [0.954, 9.727, 6.271], [6.502, 7.398, 5.275], [5.063, 6.67, 9.542], [3.084, 4.544, 9.088], [2.878, 5.903, 8.179], [8.263, 7.568, 9.65], [0.759, 0.532, 5.285], [5.803, 4.938, 5.827], [9.678, 7.114, 7.279], [6.238, 4.278, 10.035], [6.095, 6.06, 11.885], [9.866, 4.404, 7.438], [3.481, 8.566, 9.077], [9.814, 0.732, 14.899], [4.779, 7.23, 7.112], [6.358, 0.833, 6.259], [10.035, 10.146, 10.524], [8.28, 4.0, 5.429], [10.03, 7.358, 5.715], [0.396, 3.266, 5.33], [7.738, 0.859, 7.157], [4.902, 10.066, 10.979], [0.888, 8.255, 5.589], [6.811, 3.658, 6.021], [0.351, 2.59, 11.26], [1.668, 8.295, 13.277], [4.859, 0.7, 6.975], [0.06, 4.422, 8.925], [2.422, 9.849, 11.204], [6.451, 9.098, 12.846], [3.263, 0.778, 7.409], [5.795, 3.206, 8.844], [10.481, 5.95, 9.425], [3.914, 7.117, 8.455], [10.159, 9.804, 7.293], [5.319, 5.496, 10.612], [6.037, 6.415, 6.47], [4.265, 3.652, 8.436], [2.333, 4.433, 16.503], [5.945, 1.777, 9.465], [1.618, 3.876, 8.976], [0.372, 7.183, 10.442], [0.844, 1.93, 6.136], [7.196, 6.24, 7.629], [6.655, 10.052, 5.278], [10.175, 5.834, 5.149], [3.844, 9.744, 13.412], [9.924, 3.394, 10.111], [2.39, 1.992, 6.698], [1.515, 3.554, 11.783], [2.322, 9.661, 12.791], [7.415, 8.677, 5.672], [0.462, 1.022, 10.756], [10.041, 2.282, 12.725], [3.257, 0.658, 9.045], [9.21, 0.554, 7.804], [8.287, 7.394, 8.047], [0.327, 1.576, 13.993], [6.299, 2.237, 5.414], [8.869, 8.301, 5.028], [3.558, 9.892, 10.03], [10.222, 1.77, 7.335], [0.246, 8.767, 9.986], [9.107, 9.77, 11.782], [5.26, 10.141, 12.616], [7.6, 8.695, 7.314], [9.009, 0.289, 9.382], [2.43, 9.941, 6.939], [0.895, 4.236, 15.678], [8.052, 5.363, 18.276], [10.08, 6.829, 11.836], [6.147, 5.31, 20.186], [6.162, 8.903, 23.961], [6.132, 4.228, 18.299], [2.681, 7.854, 19.942], [2.664, 8.906, 23.963], [9.654, 5.278, 20.316], [8.017, 10.408, 18.243], [9.702, 9.242, 18.643], [9.91, 4.249, 16.474], [4.408, 6.5, 21.959], [1.537, 0.488, 13.528], [2.75, 5.359, 20.271], [4.407, 2.503, 23.535], [9.66, 6.464, 23.92], [0.91, 9.225, 22.15], [2.66, 3.651, 23.972], [0.793, 8.008, 18.216], [6.158, 1.21, 23.906], [6.418, 7.857, 19.59], [2.661, 10.34, 22.43], [0.903, 1.255, 21.95], [6.162, 10.341, 22.433], [4.406, 1.25, 21.949], [9.653, 0.026, 20.289], [9.662, 10.345, 22.436], [9.662, 8.908, 23.968], [0.982, 2.822, 18.247], [4.411, 9.223, 22.144], [7.911, 1.254, 21.954], [4.412, 7.757, 23.54], [0.925, 1.425, 19.785], [7.961, 1.243, 19.801], [0.908, 2.503, 23.54], [2.641, 4.076, 18.635], [6.155, 3.651, 23.963], [0.933, 6.741, 19.874], [7.946, 6.604, 19.905], [9.801, 4.04, 18.617], [7.913, 7.757, 23.54], [9.565, 7.828, 20.064], [6.159, 5.091, 22.439], [2.659, 5.092, 22.445], [4.472, 6.836, 19.787], [4.313, 5.54, 18.171], [0.911, 7.759, 23.545], [9.658, 1.212, 23.91], [0.914, 5.31, 18.514], [2.586, 0.026, 20.289], [6.086, 0.524, 20.191], [9.66, 5.094, 22.446], [7.914, 6.503, 21.958], [2.552, 9.237, 18.372], [7.506, 2.753, 18.52], [8.416, 8.021, 17.405], [7.911, 3.977, 22.153], [7.914, 9.226, 22.147], [6.441, 4.386, 16.344], [2.661, 6.464, 23.916], [2.624, 2.602, 20.088], [2.656, 1.209, 23.901], [0.91, 3.978, 22.158], [6.164, 6.461, 23.91], [6.41, 8.857, 17.618], [3.692, 0.406, 18.079], [4.406, 3.974, 22.148], [7.909, 2.505, 23.54], [9.658, 3.654, 23.972], [4.201, 1.304, 19.78], [9.648, 2.518, 19.947], [0.906, 6.506, 21.962], [3.79, 6.78, 16.073], [7.833, 7.62, 11.893], [0.789, 0.027, 18.256], [5.665, 1.085, 13.24], [10.487, 8.635, 15.059], [2.621, 8.684, 16.35], [4.429, 8.226, 18.187], [1.067, 2.759, 14.886], [0.774, 5.464, 14.623], [3.726, 4.857, 10.643], [3.64, 1.017, 15.586], [6.062, 7.278, 16.332], [3.595, 6.097, 14.102], [7.42, 1.823, 11.32], [5.898, 10.239, 16.379], [4.589, 2.944, 18.513], [1.962, 5.703, 12.615], [7.967, 6.06, 15.96], [8.38, 7.102, 14.171], [7.487, 1.528, 15.665]]}, "structure_after_r2SCAN": {"cell_angstrom": [10.5, 10.5, 29.0], "elements": "Si O O Si O O Si O O O O O O O O O O O Si Si O Si O O O O Si Si O O Si O O Si Si O Si O Si Si O O O O Si Si O O O O O O O Si Si O O O Si Si Si O O Si O O O Si O O O Si O O O O Hf O O O O Hf O O O O Hf O O O O O O Hf O Hf O O Hf O O O O Hf Hf Hf Hf Hf O Hf Hf Hf Hf O Hf Hf Hf O Hf O O O O Hf O Hf O O O O O O O O O O Hf O O Hf O Hf O O Th Th O O Ra O O O O O Ra O O Ra O O Th Th O Ra", "tags": "00100110100011011001000010011011101100100111100001101101110010010111010111121121111211222212122221221222112121112122112211122111221212221122211211111111111111111111", "positions_angstrom": [[9.808, 4.388, 5.823], [6.827, 3.411, 7.617], [1.787, 6.732, 10.663], [0.954, 9.727, 6.271], [6.502, 7.398, 5.275], [5.031, 6.617, 9.558], [3.06, 4.527, 9.044], [2.878, 5.903, 8.179], [8.225, 7.563, 9.642], [0.759, 0.532, 5.285], [5.803, 4.938, 5.827], [9.678, 7.114, 7.279], [6.201, 4.213, 10.065], [5.97, 6.009, 11.908], [9.866, 4.404, 7.438], [3.499, 8.561, 9.053], [9.437, 0.366, 14.607], [4.779, 7.23, 7.112], [6.358, 0.833, 6.259], [9.98, 10.008, 10.434], [8.28, 4.0, 5.429], [10.03, 7.358, 5.715], [0.396, 3.266, 5.33], [7.738, 0.859, 7.157], [4.816, 10.09, 10.994], [0.888, 8.255, 5.589], [6.811, 3.658, 6.021], [0.304, 2.336, 11.121], [1.801, 7.912, 13.194], [4.859, 0.7, 6.975], [-0.002, 4.321, 8.925], [2.361, 9.638, 11.168], [6.369, 9.123, 12.823], [3.263, 0.778, 7.409], [5.787, 3.171, 8.832], [10.254, 5.795, 9.52], [3.914, 7.117, 8.455], [10.159, 9.804, 7.293], [5.253, 5.42, 10.614], [6.037, 6.415, 6.47], [4.265, 3.652, 8.436], [1.888, 3.941, 16.304], [5.896, 1.716, 9.375], [1.587, 3.883, 8.958], [0.233, 7.095, 10.408], [0.844, 1.93, 6.136], [7.196, 6.24, 7.629], [6.655, 10.052, 5.278], [10.175, 5.834, 5.149], [3.726, 9.66, 13.401], [9.892, 3.2, 10.021], [2.39, 1.992, 6.698], [1.478, 3.246, 11.697], [2.256, 9.369, 12.743], [7.415, 8.677, 5.672], [0.51, 0.809, 10.581], [9.896, 1.97, 12.494], [3.212, 0.648, 9.05], [9.21, 0.554, 7.804], [8.287, 7.394, 8.047], [0.031, 1.157, 13.781], [6.299, 2.237, 5.414], [8.869, 8.301, 5.028], [3.499, 9.868, 10.019], [10.222, 1.77, 7.335], [0.171, 8.645, 9.87], [9.077, 9.649, 11.717], [5.118, 10.106, 12.632], [7.6, 8.695, 7.314], [8.936, 0.221, 9.358], [2.43, 9.941, 6.939], [0.486, 3.832, 15.402], [7.45, 4.809, 17.931], [9.963, 6.858, 11.843], [5.57, 4.804, 19.878], [5.526, 8.393, 23.619], [5.52, 3.742, 17.994], [2.062, 7.352, 19.584], [2.028, 8.396, 23.621], [9.027, 4.763, 19.973], [7.432, 9.91, 17.933], [9.077, 8.712, 18.367], [9.454, 3.838, 16.106], [3.773, 5.99, 21.617], [1.28, 0.077, 13.443], [2.104, 4.863, 19.99], [3.771, 1.992, 23.193], [9.024, 5.954, 23.578], [0.275, 8.715, 21.808], [2.025, 3.141, 23.631], [0.143, 7.502, 17.914], [5.522, 0.699, 23.564], [5.791, 7.365, 19.388], [2.025, 9.83, 22.088], [0.267, 0.744, 21.608], [5.527, 9.83, 22.091], [3.77, 0.74, 21.608], [9.031, -0.473, 19.982], [9.026, 9.834, 22.094], [9.026, 8.398, 23.626], [0.399, 2.345, 17.951], [3.776, 8.713, 21.802], [7.275, 0.743, 21.612], [3.776, 7.246, 23.198], [0.296, 0.909, 19.431], [7.318, 0.732, 19.451], [0.272, 1.992, 23.198], [2.06, 3.576, 18.393], [5.519, 3.141, 23.621], [0.329, 6.258, 19.548], [7.348, 6.126, 19.525], [9.235, 3.569, 18.257], [7.277, 7.246, 23.198], [8.967, 7.331, 19.827], [5.523, 4.581, 22.097], [2.023, 4.582, 22.104], [3.891, 6.409, 19.492], [3.744, 5.096, 17.932], [0.275, 7.248, 23.203], [9.023, 0.702, 23.569], [0.327, 4.826, 18.199], [1.964, -0.487, 19.966], [5.442, -0.024, 19.843], [9.025, 4.584, 22.104], [7.278, 5.992, 21.616], [1.926, 8.747, 17.985], [6.797, 2.205, 18.194], [7.742, 7.417, 17.322], [7.275, 3.466, 21.811], [7.279, 8.715, 21.806], [5.742, 3.971, 16.048], [2.025, 5.953, 23.574], [2.001, 2.077, 19.805], [2.021, 0.699, 23.559], [0.274, 3.468, 21.816], [5.528, 5.95, 23.569], [5.768, 8.464, 17.35], [2.95, -0.008, 17.697], [3.77, 3.463, 21.806], [7.273, 1.995, 23.198], [9.022, 3.143, 23.63], [3.555, 0.781, 19.402], [9.007, 2.002, 19.536], [0.271, 5.995, 21.62], [3.252, 6.216, 15.802], [7.687, 7.58, 11.83], [0.131, -0.481, 17.928], [5.468, 1.049, 13.274], [10.224, 8.24, 14.655], [2.009, 8.03, 16.114], [3.859, 7.85, 17.95], [0.734, 2.352, 14.684], [0.585, 5.119, 14.422], [3.663, 4.793, 10.623], [3.367, 1.181, 15.327], [5.471, 6.91, 16.024], [3.468, 5.439, 13.872], [7.318, 1.608, 11.296], [5.349, 9.885, 16.185], [3.954, 2.471, 18.226], [1.833, 5.424, 12.399], [7.32, 5.664, 15.662], [8.039, 6.77, 14.042], [7.136, 1.101, 15.461]]}, "run_times": ["melt and quench of 2 cells with the learned potential PET-MAD, 64 runs (164 atoms): 2,146 to 8,077 s each on 4 vCPUs (AMD EPYC, Intel Xeon).", "r²SCAN relaxation, 128 runs (164 atoms): 296 to 2,464 s each on 16 vCPUs (AMD EPYC, Intel Xeon).", "HSE06 single point, 4 runs (164 atoms): 992 to 1,272 s each on 16 vCPUs (Intel Xeon)."]}